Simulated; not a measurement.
{"formula": "Cs2Hg3I8·H2O", "space_group": "Cm", "property": "electric field gradients and quadrupole couplings", "method": {"name": "r²SCAN+rVV10", "program": "dft", "known_error": "These runs use's own PAW data, which differ from the ground state's."}, "notes": ["The gradients are for atoms at rest. Vzz is the tensor's principal value of largest size. A coupling is the size of eQVzz/h, for the isotope's tabulated quadrupole moment Q (Stone, IAEA, INDC(NDS)-0833, 2021). A site's number counts its element's sites in the structure's order.", "Spin–orbit coupling is left out, which can move the gradients at and beside Hg and I. In our tests it moved some heavy elements' by next to nothing, and Bi's in Bi₂Se₃ by over half.", "Our tests had no ²H. Where water or a CH₃, NH₃ or NH₄ group turns, a measured coupling is an average, and can be far smaller.", "The remaining notes are on the crystal's structure and ground state.", "The gap of a halide in r²SCAN+rVV10 is typically 25 to 35% too narrow, by our tests.", "With spin–orbit coupling a gap in r²SCAN+rVV10 is usually too narrow, so it needn't be nearer the real one than the gap without."], "caution": "Some of these results are doubtful; see the notes after them.", "values": {"sites": {"Cs": {"Vzz_1e21_V_per_m2": -4.51, "asymmetry": 0.57, "isotope": "133Cs", "quadrupole_coupling_size_MHz": 0.374, "highest_NQR_line_MHz": 0.077}, "Hg1": {"Vzz_1e21_V_per_m2": -24.8, "asymmetry": 0.56, "Vzz_axis": "at 23° to its shortest bond (to I)", "isotope": "201Hg", "quadrupole_coupling_size_MHz": 232, "highest_NQR_line_MHz": 122}, "Hg2": {"Vzz_1e21_V_per_m2": -15.7, "asymmetry": 0.4, "Vzz_axis": "towards a neighbouring I", "isotope": "201Hg", "quadrupole_coupling_size_MHz": 147, "highest_NQR_line_MHz": 75.6}, "O": {"Vzz_1e21_V_per_m2": -15.1, "asymmetry": 0.81, "isotope": "17O", "quadrupole_coupling_size_MHz": 9.32, "highest_NQR_line_MHz": 2.54}, "H1": {"Vzz_1e21_V_per_m2": 3.91, "asymmetry": 0.12, "isotope": "2H", "quadrupole_coupling_size_MHz": 0.27, "highest_NQR_line_MHz": 0.211}, "H2": {"Vzz_1e21_V_per_m2": 3.97, "asymmetry": 0.12, "isotope": "2H", "quadrupole_coupling_size_MHz": 0.274, "highest_NQR_line_MHz": 0.214}, "I1": {"Vzz_1e21_V_per_m2": 58.6, "asymmetry": 0.17, "isotope": "127I", "quadrupole_coupling_size_MHz": 975, "highest_NQR_line_MHz": 291}, "I2": {"Vzz_1e21_V_per_m2": 59.7, "asymmetry": 0.1, "isotope": "127I", "quadrupole_coupling_size_MHz": 993, "highest_NQR_line_MHz": 297}, "I3": {"Vzz_1e21_V_per_m2": 61.7, "asymmetry": 0.06, "isotope": "127I", "quadrupole_coupling_size_MHz": 1026, "highest_NQR_line_MHz": 308}, "I4": {"Vzz_1e21_V_per_m2": -37.8, "asymmetry": 0.73, "isotope": "127I", "quadrupole_coupling_size_MHz": 630, "highest_NQR_line_MHz": 174}, "I5": {"Vzz_1e21_V_per_m2": -37.1, "asymmetry": 0.43, "isotope": "127I", "quadrupole_coupling_size_MHz": 617, "highest_NQR_line_MHz": 179}}}, "structure": {"cell": {"a": 7.401, "b": 21.71, "c": 7.627, "beta": 107.65}, "sites": [["Cs", "4b", 0, 0.1235, 0], ["Hg", "2a", 0.2378, 0, 0.5642], ["Hg", "4b", 0.3556, 0.1955, 0.6394], ["O", "2a", 0.8173, 0, 0.8069], ["H", "2a", 0.6923, 0, 0.8232], ["H", "2a", 0.7929, 0, 0.6747], ["I", "2a", 0.3709, 0, 0.9392], ["I", "2a", 0.8806, 0, 0.3261], ["I", "4b", 0.0091, 0.3045, 1.0119], ["I", "4b", 0.4544, 0.0976, 0.444], ["I", "4b", 0.4495, 0.3103, 0.4946]], "relaxed_in": "r²SCAN+rVV10", "starting_structure": "a measured one from the Crystallography Open Database"}, "ground_state": {"method": "r²SCAN+rVV10", "program": "dft", "energy_above_hull_meV_per_atom": 0, "magnetic_order": "none"}, "notes_on_the_results": {"notes": ["We haven't compared a gradient at Hg1 and Hg2 with measurement, so the known error doesn't cover it.", "Where the asymmetry is near 1, Vzz's sign and axis say little."]}, "run_times": {"this_property": ["r²SCAN+rVV10 single point with electric field gradients (16 atoms, 75 k-points): 2.1 min on 4 vCPUs (Intel Xeon)."]}}